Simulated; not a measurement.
{"formula": "CuAu5Ga4", "space_group": "C2/m", "property": "electric field gradients and quadrupole couplings", "method": {"name": "r²SCAN", "program": "dft", "known_error": "These runs use's own PAW data, which differ from the ground state's."}, "notes": ["The gradients are for atoms at rest. Vzz is the tensor's principal value of largest size. A coupling is the size of eQVzz/h, for the isotope's tabulated quadrupole moment Q (Stone, IAEA, INDC(NDS)-0833, 2021). A site's number counts its element's sites in the structure's order.", "Spin–orbit coupling is left out, which can move the gradients at and beside Au. In our tests it moved some heavy elements' by next to nothing, and Bi's in Bi₂Se₃ by over half."], "caution": "Some of these results are doubtful; see the notes after them.", "values": {"sites": {"Cu": {"Vzz_1e21_V_per_m2": 2.87, "asymmetry": 0.69, "isotope": "63Cu", "quadrupole_coupling_size_MHz": 15.3, "highest_NQR_line_MHz": 8.23}, "Au1": {"Vzz_1e21_V_per_m2": -25.2, "asymmetry": 0.39, "Vzz_axis": "along c (towards a neighbouring Cu)", "isotope": "197Au", "quadrupole_coupling_size_MHz": 334, "highest_NQR_line_MHz": 171}, "Au2": {"Vzz_1e21_V_per_m2": -18.1, "asymmetry": 0.39, "Vzz_axis": "towards a neighbouring Au", "isotope": "197Au", "quadrupole_coupling_size_MHz": 239, "highest_NQR_line_MHz": 122}, "Au3": {"Vzz_1e21_V_per_m2": -24.8, "asymmetry": 0.19, "Vzz_axis": "towards a neighbouring Au", "isotope": "197Au", "quadrupole_coupling_size_MHz": 328, "highest_NQR_line_MHz": 165}, "Ga1": {"Vzz_1e21_V_per_m2": -4.92, "asymmetry": 0.08, "isotope": "69Ga", "quadrupole_coupling_size_MHz": 20.4, "highest_NQR_line_MHz": 10.2}, "Ga2": {"Vzz_1e21_V_per_m2": -4.55, "asymmetry": 0.09, "isotope": "69Ga", "quadrupole_coupling_size_MHz": 18.8, "highest_NQR_line_MHz": 9.43}}}, "structure": {"cell": {"a": 18.417, "b": 3.548, "c": 5.508, "beta": 100.25}, "sites": [["Cu", "2a", 0, 0, 0], ["Au", "2c", 0, 0, 0.5], ["Au", "4i", 0.294, 0, 0.8822], ["Au", "4i", 0.3172, 0, 0.3977], ["Ga", "4i", 0.1197, 0, 0.2855], ["Ga", "4i", 0.4277, 0, 0.1707]], "relaxed_in": "r²SCAN", "starting_structure": "a calculated one from the Alexandria database"}, "ground_state": {"method": "r²SCAN", "program": "dft", "energy_above_hull_meV_per_atom": 50, "magnetic_order": "none"}, "notes_on_the_results": {"notes": ["By Löwdin's projections in the DFT code, Au1's d orbitals hold 9.60 electrons, and dxy + dx²−y² − (dxz + dyz)/2 − dz² is +0.03, with z along the axis of Vzz; Au2's d orbitals hold 9.66 electrons, and dxy + dx²−y² − (dxz + dyz)/2 − dz² is +0.01, with z along the axis of Vzz; Au3's d orbitals hold 9.65 electrons, and dxy + dx²−y² − (dxz + dyz)/2 − dz² is +0.04, with z along the axis of Vzz. These counts move charge from anions to cations, so they compare only between sites with like neighbours, and to about 0.03 electron. A positive imbalance makes Vzz more positive, but uneven p orbitals, which aren't counted, often outweigh it.", "The gradient at Au1, Au2 and Au3 is less sure than the known error says. Those of linear gold(I) were 11 to 38% too small, and those of square-planar gold(III) up to 1.9 mm/s off, most of all where the measured one is near zero.", "At Cu, Ga1 and Ga2, a coarser mesh of k-points may change the gradient by up to a quarter, or by 0.04 × 10²¹ V/m² where it is small."]}, "run_times": {"this_property": ["r²SCAN single point with electric field gradients (10 atoms, 2,496 k-points): 95 s on 16 vCPUs (Intel Xeon).", "r²SCAN single point with electric field gradients on a coarser k-mesh as a check (10 atoms, 1,080 k-points): 1.8 min on 4 vCPUs (Intel Xeon).", "r²SCAN single point (10 atoms, 560 k-points): 20 s on 16 vCPUs (AMD EPYC).", "Together these used 38 vCPU-minutes."]}}